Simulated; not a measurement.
{"formula": "Sr3Au2Al4", "space_group": "C2/m", "property": "electric field gradients and quadrupole couplings", "method": {"name": "r²SCAN", "program": "dft", "known_error": "These runs use's own PAW data, which differ from the ground state's."}, "notes": ["The gradients are for atoms at rest. Vzz is the tensor's principal value of largest size. A coupling is the size of eQVzz/h, for the isotope's tabulated quadrupole moment Q (Stone, IAEA, INDC(NDS)-0833, 2021). A site's number counts its element's sites in the structure's order.", "Spin–orbit coupling is left out, which can move the gradients at and beside Au. In our tests it moved some heavy elements' by next to nothing, and Bi's in Bi₂Se₃ by over half."], "structure": {"cell": {"a": 11.857, "b": 4.43, "c": 9.442, "beta": 108.5}, "sites": [["Sr", "2a", 0, 0, 0], ["Sr", "4i", 0.4008, 0, 0.3093], ["Au", "4i", 0.3222, 0, 0.695], ["Al", "4i", 0.1565, 0, 0.4315], ["Al", "4i", 0.2706, 0, 0.9366]], "relaxed_in": "r²SCAN", "starting_structure": "a calculated one from the Alexandria database"}, "values": {"sites": {"Sr1": {"Vzz_1e21_V_per_m2": 4.03, "asymmetry": 0.75, "isotope": "87Sr", "quadrupole_coupling_size_MHz": 29.7, "highest_NQR_line_MHz": 4.71}, "Sr2": {"Vzz_1e21_V_per_m2": 3.37, "asymmetry": 0.68, "isotope": "87Sr", "quadrupole_coupling_size_MHz": 24.9, "highest_NQR_line_MHz": 3.99}, "Au": {"Vzz_1e21_V_per_m2": -12.8, "asymmetry": 0.65, "Vzz_axis": "towards a neighbouring Al", "isotope": "197Au", "quadrupole_coupling_size_MHz": 169, "highest_NQR_line_MHz": 90.4}, "Al1": {"Vzz_1e21_V_per_m2": 2.14, "asymmetry": 0.5, "isotope": "27Al", "quadrupole_coupling_size_MHz": 7.6, "highest_NQR_line_MHz": 2.18}, "Al2": {"Vzz_1e21_V_per_m2": 0.95, "asymmetry": 0.23, "isotope": "27Al", "quadrupole_coupling_size_MHz": 3.36, "highest_NQR_line_MHz": 0.999}}}, "ground_state": {"method": "r²SCAN", "program": "dft", "energy_above_hull_meV_per_atom": 39, "magnetic_order": "none"}, "notes_on_the_results": {"notes": ["By Löwdin's projections in the DFT code, Au's d orbitals hold 9.57 electrons, and dxy + dx²−y² − (dxz + dyz)/2 − dz² is +0.04, with z along the axis of Vzz. These counts move charge from anions to cations, so they compare only between sites with like neighbours, and to about 0.03 electron. A positive imbalance makes Vzz more positive, but uneven p orbitals, which aren't counted, often outweigh it.", "The gradient at Au is less sure than the known error says. Those of linear gold(I) were 11 to 38% too small, and those of square-planar gold(III) up to 1.9 mm/s off, most of all where the measured one is near zero.", "At Sr1, Sr2, Al1 and Al2, a coarser mesh of k-points may change the gradient by up to a quarter, or by 0.04 × 10²¹ V/m² where it is small."]}, "run_times": {"this_property": ["r²SCAN single point with electric field gradients (9 atoms, 1,800 k-points): 38 s on 16 vCPUs (Intel Xeon).", "r²SCAN single point with electric field gradients on a coarser k-mesh as a check (9 atoms, 810 k-points): 79 s on 4 vCPUs (Intel Xeon).", "r²SCAN single point (9 atoms, 480 k-points): 16 s on 16 vCPUs (AMD EPYC).", "Together these used 20 vCPU-minutes."]}}